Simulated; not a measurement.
{"formula": "CsHgAuSe2", "space_group": "Cmme", "property": "Mössbauer parameters", "of": {"nucleus": "197Au"}, "method": {"name": "r²SCAN+rVV10", "program": "dft", "known_error": "Those of linear gold(I) were 11 to 38% too small, and those of square-planar gold(III) up to 1.9 mm/s off, most of all where the measured one is near zero."}, "notes": ["Spin–orbit coupling is left out, which can move the gradients at and beside Hg and Au. In our tests it moved some heavy elements' by next to nothing, and Bi's in Bi₂Se₃ by over half.", "The line was fitted to shifts from −1.47 to +2.45 mm/s, so one outside that range may be further off.", "The remaining notes are on the crystal's structure and ground state.", "The gap in r²SCAN+rVV10 is typically 20 to 30% too narrow, by our tests."], "values": {"sites": {"Au": {"isomer_shift_mm_per_s": null, "quadrupole_splitting_mm_per_s": -5.26, "Vzz_1e21_V_per_m2": -48.5, "asymmetry": 0.37, "Vzz_axis": "towards a neighbouring Se"}}}, "structure": {"cell": {"a": 6.727, "b": 13.85, "c": 6.566}, "sites": [["Cs", "4g", 0, 0.25, 0.265], ["Hg", "4a", 0.25, 0, 0], ["Au", "4d", 0, 0, 0.5], ["Se", "8m", 0, 0.114, 0.7799]], "relaxed_in": "r²SCAN+rVV10", "starting_structure": "a calculated one, made by putting other elements into a structure from the Materials Project or the Crystallography Open Database and relaxing it with the learned potential PET-OMat"}, "ground_state": {"method": "r²SCAN+rVV10", "program": "dft", "energy_above_hull_meV_per_atom": 1, "magnetic_order": "none"}, "notes_on_the_results": {"notes": ["The parameters are for atoms at rest. Velocities are for the γ ray of 77.3 keV. The splitting has the sign of eQVzz, for the ground level's tabulated quadrupole moment Q of +547 mb (Stone, IAEA, INDC(NDS)-0833, 2021).", "At Au the isomer shift comes out as +2.52 mm/s.", "By Löwdin's projections in the DFT code, Au's d orbitals hold 9.70 electrons, and dxy + dx²−y² − (dxz + dyz)/2 − dz² is +0.21, with z along the axis of Vzz. These counts move charge from anions to cations, so they compare only between sites with like neighbours, and to about 0.03 electron. A positive imbalance makes Vzz more positive, but uneven p orbitals, which aren't counted, often outweigh it.", "The isomer shift is against a source in Pt, from the density at the nucleus by a straight line that is fitted to the measured shifts of 12 sites. It misses those by nearly a fifth of their range, so the shift isn't given as a value."]}, "run_times": {"this_property": ["r²SCAN+rVV10 single point with electric field gradients (10 atoms, 128 k-points): 17 s on 4 vCPUs (Intel Xeon).", "r²SCAN+rVV10 single point (10 atoms, 128 k-points): 55 s on 4 vCPUs (Intel Xeon).", "Together these used 4.8 vCPU-minutes."]}}